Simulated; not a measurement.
{"fragment": "BBB", "formula": "B3", "face": "tetragonal WSi₂(112)", "about": "Part of a survey of atoms and small clusters of C, B, Si and P, some with N or O, which a precursor or co-reactant might leave in the thermal atomic layer deposition of WSi2 on itself. The slab was cut from the crystal at rev-vdW-DF2's lattice (a = 3.226, c = 7.858 Å), and is 8.4 Å thick, with its lowest 57% of atoms held and Si outermost. In rev-vdW-DF2 it had the lowest surface energy of 19 endings of 9 low-index faces that aren't polar, each in its smallest cell, at chemical potentials midway between those of the film's equilibria with its two neighbouring solids. In rev-vdW-DF2's tests of this slab with Cl, CO and an adatom, a finer k-mesh than the energies' moved an energy of adsorption by up to 0.005 eV (0.3%), a wider cell (where the site was the same) by 0.04 eV (2.4%), and more held layers by 0.09 eV (5.5%), where the percentages are of those energies' mean size. Its outer atoms shift off their symmetric places, in patterns that lie within 0.02 eV a cell of one another. The film is taken to be this form of the crystal, though it may grow in another, or be amorphous.", "method": "Plane-wave PAW DFT. rev-vdW-DF2 made the structures and vibrations, from starts that learned potentials proposed, and r²SCAN+rVV10, optB88-vdW and RPBE are single points on those structures. optB88-vdW is close kin to rev-vdW-DF2, so their agreement shows little, and RPBE has no dispersion, so it binds large fragments too weakly. A star marks what is adsorbed. Each fragment is alone in its cell on a clean face, where a film that grows is crowded and rough. Energies are electronic, with no zero-point energy unless they say so. The slab is W24Si60, with its lowest 48 atoms held, in a cell of 1.24 nm² by 22.5 Å, with a dipole correction. Its k-mesh is 2×2 shifted for structures and 3×3 for energies, which are extrapolated from a Gaussian smearing of 0.2 eV. Each energy had a search for lower electronic states. rev-vdW-DF2's also tested for a magnet, and the other methods have spin only where it found one. Free molecules and solids were relaxed in rev-vdW-DF2 too, in cells and meshes of their own, and each method has one cutoff for them and the slab. Atoms count as bonded within 1.22 times the sum of their covalent radii plus 0.1 Å, and hollows of different stacking aren't told apart. Wavenumbers are with the slab held still, so by the reduced mass the stretch of a bond to one of its atoms is too low, by up to about half where that atom is much the lighter.", "search": "The learned potential PET-MAD relaxed 112 starts, which were made by docking it at random sites. It then tried 64 changes to the lowest. Another learned potential relaxed 144 more starts. DFT relaxed 4 of the proposed structures.", "known_errors": ["Against 9 binding energies of H, O and small molecules on Ru, Rh and Ir, derived from measurements, the mean absolute error was 0.33 eV (29% of the mean size) in rev-vdW-DF2, 0.49 (43%) in r²SCAN+rVV10, 0.33 (29%) in optB88-vdW and 0.29 (25%) in RPBE. In rev-vdW-DF2, all of them were too strong. RPBE's error is mostly that of NH₃ and two alkanes, which it binds too weakly or not at all. In rev-vdW-DF2, 7 differences between them of over 0.2 eV (0.61 on average) were 25% off, and 100% had the right sign. So rev-vdW-DF2 missed our pass mark (0.2 eV and 25%, with differences under 50% off and 85% right in sign). Trends between faces are barely tested. No measured case had a halogen, a precursor or a large ligand, or was on Mo or a compound.", "No measured case had B, Si, P, a bare cluster or a C–C scission, and the error in an energy of formation grows with each atom.", "A random 75 early fragments were searched again, about three times as hard and from another seed. In rev-vdW-DF2 that found a state over 0.1 eV lower (3% of a mean formation energy) in 6 of them, by at most 0.8 eV. The larger ones among them had had about 50 to 65 starts on PET-MAD, where later ones have 112."], "first_starts_that_became_something_else_on_PET-MAD": {"cyclo[BBB]*": 28}, "formation_energy_eV": {"reaction": "3 BH3(g) → BBB* + 4.5 H2(g)", "rev-vdW-DF2": -1.98, "r²SCAN+rVV10": -1.92, "optB88-vdW": -1.58, "RPBE": -1.41, "range": "0.57 eV, 33% of their mean size (0.40 eV without RPBE)", "signs": "agree"}, "formation_energy_per_atom_eV": {"rev-vdW-DF2": -0.66, "r²SCAN+rVV10": -0.64, "optB88-vdW": -0.53, "RPBE": -0.47}, "in_rev-vdW-DF2": {"bonded": "B to 2 Si and 1 W (×2); B to 3 Si and 1 W", "bonds_to_the_slab_Å": {"B1–Si(s)": [1.94, 1.98], "B1–W(s)": [2.38], "B2–Si(s)": [2.18, 2.46], "B2–W(s)": [2.46], "B3–Si(s)": [2.05, 2.15, 2.19], "B3–W(s)": [2.72]}, "own_bonds_Å": {"B1–B2": 1.63, "B2–B3": 1.68}, "bader_charge_e": -2.15, "bader_charges_e": {"B1": -1.14, "B2": -0.12, "B3": -0.89}, "work_function_eV": {"clean": 4.63, "with_it": 4.82}, "d_band_centre_of_the_bonded_atoms_when_clean_eV": -0.31, "largest_move_of_a_slab_atom_Å": 0.5, "wavenumbers_cm-1": "254 320 333 382 438 484 522 839 1046", "poses_and_their_eV_above_it_on_the_structures_mesh": [["B to 2 Si and 1 W (×2); B to 3 Si and 1 W", 0.0], ["B to 3 Si and 1 W; B to 2 Si and 1 W (×2)", 0.0], ["B to 2 Si and 1 W; B to 1 Si and 1 W; B to 4 Si and 1 W", 0.21], ["B to 3 Si and 1 W; B to 1 Si and 1 W; B to 2 Si and 1 W", 0.38]], "structure_Å": "B1 0.00 0.00 0.77; B2 -0.82 -1.41 0.73; B3 -0.37 -2.95 0.23; W(s) -1.26 -0.01 -1.25; Si(s) 1.29 -0.91 -0.43; Si(s) 0.22 1.84 0.20; Si(s) -2.92 -1.52 0.17; Si(s) -0.50 -2.44 -1.85; W(s) 1.93 -3.26 -1.18; Si(s) -2.05 -4.13 -0.53; Si(s) 0.36 -4.86 0.09"}, "run_times": ["a search for a fragment's poses with the learned potential PET-MAD (87 atoms): 336 s on 16 vCPUs (AMD EPYC).", "relaxations with a learned potential, and not DFT (87 atoms): 20 s on one shared H100.", "rev-vdW-DF2 relaxation of a slab, 5 runs (84 to 87 atoms): 26 to 88 s each on 16 vCPUs (AMD EPYC, Intel Xeon).", "rev-vdW-DF2 single point on a slab, with a search for lower electronic states, 3 runs (84 to 87 atoms): 18 to 300 s each on 16 vCPUs (AMD EPYC).", "r²SCAN+rVV10 single point on a slab, with a search for lower electronic states, 2 runs (84 to 87 atoms): 68 to 110 s each on 16 vCPUs (AMD EPYC).", "optB88-vdW single point on a slab, with a search for lower electronic states, 2 runs (84 to 87 atoms): 23 to 45 s each on 16 vCPUs (AMD EPYC, Intel Xeon).", "RPBE single point on a slab, with a search for lower electronic states, 2 runs (84 to 87 atoms): 18 to 37 s each on 16 vCPUs (AMD EPYC, Intel Xeon).", "rev-vdW-DF2 force constants of an adsorbate by finite differences in the DFT code (87 atoms): 278 s on 16 vCPUs (Intel Xeon)."]}